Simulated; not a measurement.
{"formula": "Ti3BO", "space_group": "Cmcm", "property": "electric field gradients and quadrupole couplings", "method": {"name": "r²SCAN", "program": "dft", "known_error": "In our tests on 74 crystals, 83 quadrupole couplings of various elements lay typically 10% from the measured ones, and within 25% four times in five, though small ones can be far off."}, "notes": ["The gradients are for atoms at rest. Vzz is the tensor's principal value of largest size. A coupling is the size of eQVzz/h, for the isotope's tabulated quadrupole moment Q (Stone, IAEA, INDC(NDS)-0833, 2021). A site's number counts its element's sites in the structure's order."], "caution": "Some of these results are doubtful; see the notes after them.", "structure": {"cell": {"a": 3.086, "b": 9.886, "c": 7.517}, "sites": [["Ti", "4c", 0, 0.0759, 0.25], ["Ti", "8f", 0, 0.3592, 0.0644], ["B", "4c", 0, 0.7406, 0.25], ["O", "4a", 0, 0, 0]], "relaxed_in": "r²SCAN", "starting_structure": "a calculated one from the Alexandria database"}, "values": {"sites": {"Ti1": {"Vzz_1e21_V_per_m2": -3.15, "asymmetry": 0.23, "isotope": "49Ti", "quadrupole_coupling_size_MHz": 18.8, "highest_NQR_line_MHz": 4.02}, "Ti2": {"Vzz_1e21_V_per_m2": -2.05, "asymmetry": 0.52, "isotope": "49Ti", "quadrupole_coupling_size_MHz": 12.2, "highest_NQR_line_MHz": 2.54}, "B": {"Vzz_1e21_V_per_m2": -0.12, "asymmetry": 0.65, "Vzz_axis": "along a", "isotope": "11B", "quadrupole_coupling_size_MHz": 0.121, "highest_NQR_line_MHz": 0.064}, "O": {"Vzz_1e21_V_per_m2": 1.71, "asymmetry": 0.95, "isotope": "17O", "quadrupole_coupling_size_MHz": 1.06, "highest_NQR_line_MHz": 0.281}}}, "ground_state": {"method": "r²SCAN", "program": "dft", "energy_above_hull_meV_per_atom": 18, "magnetic_order": "none"}, "notes_on_the_results": {"notes": ["By Löwdin's projections, B's p orbital along the axis of Vzz holds 0.92 electrons, and the two across it 0.99 each on average. These counts move charge from anions to cations, so they compare only between sites with like neighbours, and to about 0.03 electron. In our tests an imbalance of under 0.2 electron followed the gradient poorly.", "At Ti1, Ti2 and O, a coarser mesh of k-points may change the gradient by up to a quarter, or by 0.04 × 10²¹ V/m² where it is small.", "Where the asymmetry is near 1, Vzz's sign and axis say little."]}, "run_times": {"this_property": ["r²SCAN single point with electric field gradients, 2 runs (10 atoms): 13 s (3,456 k-points) and 18 s (1,800 k-points) on 16 vCPUs.", "r²SCAN single point (10 atoms, 800 k-points): 30 s on 4 vCPUs (Intel Xeon).", "Together these used 10 vCPU-minutes."]}}